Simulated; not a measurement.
{"formula": "RbGdW2O8", "space_group": "C2/c", "property": "effective masses", "method": {"name": "r²SCAN without spin–orbit coupling or phonons, as the bare bands' conductivity masses, averaged over each edge's carriers at 300 K", "program": "The DFT code and BoltzTraP2 26.3.1", "known_error": "We have no test on magnets or on bands as narrow as its electrons' and holes', whose masses depend strongly on the functional, and whose real carriers often hop as small polarons."}, "notes": ["A carrier's mass is the harmonic mean over directions.", "The distance to the next band is the least at one k-point, among the states within 0.1 eV of the edge.", "Spin–orbit coupling on its heavy atoms can change the masses markedly.", "The moments are held in their order, which a real crystal may have lost at 300 K. Another order, even of nearly the same energy, can halve or double a heavy mass.", "Coordinates of k are in the reciprocal axes of the conventional cell.", "The remaining notes are on the crystal's structure and ground state.", "In a wide-gap oxide of Ti, V, Nb, Ta, Mo or W, the gap in r²SCAN is typically 0 to 15% below the measured edge of absorption, by our tests.", "r²SCAN can choose the wrong magnetic order, or give one to a crystal that really has none."], "caution": "Some of these results are doubtful; see the notes after them.", "structure": {"cell": {"a": 10.729, "b": 10.537, "c": 7.604, "beta": 130.53}, "sites": [["Rb", "4e", 0, 0.1977, 0.25], ["Gd", "4e", 0, 0.7726, 0.25], ["W", "8f", 0.1942, 0.499, 0.732], ["O", "8f", 0.0237, 0.3931, 0.9719], ["O", "8f", 0.1301, 0.0785, 0.6939], ["O", "8f", 0.1881, 0.4291, 0.4379], ["O", "8f", 0.2273, 0.1569, 0.1317]], "relaxed_in": "r²SCAN", "starting_structure": "a measured one from the Crystallography Open Database"}, "values": {"electron_mass_mₑ": 4.0, "electron_masses_by_direction_mₑ": {"at 18° from a": 2.4, "at 18° from the normal to the ab plane": 3.4, "along b": 28}, "electron_density_of_states_mass_mₑ": 6.3, "effective_density_of_conduction_states_at_300_K_per_cm3": 4e+20, "conduction_bottom_at": "near k = (0, 0.4, 0)", "distance_to_the_next_conduction_band_of_its_spin_eV": 0.1, "hole_mass_mₑ": 6.0, "hole_masses_by_direction_mₑ": {"at 13° from c": 3.2, "at 13° from the normal to the bc plane": 6.6, "along b": 32}, "hole_density_of_states_mass_mₑ": 11, "effective_density_of_valence_states_at_300_K_per_cm3": 8.9e+20, "valence_top_at": "near k = (0, 0.4, 0)", "distance_to_the_next_valence_band_of_its_spin_eV": 0.01}, "ground_state": {"method": "r²SCAN", "program": "dft", "energy_above_hull_meV_per_atom": 0, "magnetic_order": "antiferromagnetic", "kind_of_order_is_decided_in_this_method": false}, "notes_on_the_results": {"notes": ["The conduction bottom may be gadolinium's empty 4f level, as it chiefly was in 13 of the 29 crystals with Gd and a gap over 4 eV whose edges we analysed. The electrons' masses then depend strongly on where that level falls, and in one repeat a second code's was nearly three times as heavy.", "The remaining notes are on the crystal's structure and ground state.", "Learned potentials relaxed some other structures of this formula and put them higher, and DFT didn't calculate them, so one may still be lower.", "The magnetic order is undecided, since the lowest states are too close to rank with confidence."]}, "run_times": {"this_property": ["r²SCAN single point with band energies, 6 runs (24 atoms, 5×5×5 k-mesh, spin-polarised): from 41 s (bands at 1 k-point) to 2.3 min (bands at 286 k-points) on 16 vCPUs (AMD EPYC), summing to 9.9 min.", "BoltzTraP2, band interpolation and Boltzmann transport (24 atoms, 26 bands, 567 irreducible k-points): 11 s on 4 vCPUs (AMD EPYC).", "Together these used 2.6 vCPU-hours."]}}